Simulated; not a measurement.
{"property": "hyperfine couplings of a paramagnetic defect, as ESR and ENDOR would see them", "host": "wurtzite AlN", "formula": "AlN", "defect": "an interstitial N", "symbol": "N_i", "charge": 0, "spin_S": "1/2", "method": "Every coupling is calculated by DFT, and not measured, in the plane-wave PAW program VASP 6.6.1 (a patched build), with the tensors as in Szász, Hornos, Marsman and Gali (Phys. Rev. B 88, 075202). Each is under its method's name: the screened hybrid HSE06; DD-PBE0, an unscreened hybrid with a share of 1/ε∞ = 0.236 of exact exchange (with ε∞ from r²SCAN in our DFT code); the meta-GGA r²SCAN; or the GGA PBEsol. With less exact exchange a trapped carrier tends to spread further. The cell has 160 sites, on r²SCAN's lattice from our DFT code, with the Γ point alone, a cutoff of 400 eV and the PAW files Al_GW and N. The starting structure and the spin came from an earlier search over sites, shapes and spins, in r²SCAN and HSE06 in our DFT code. HSE06 relaxed it at that spin, aiming at forces under 0.05 eV/Å. Each method was then made self-consistent at that one structure and spin, from HSE06's orbitals. To show the one k-point's error, which is probably smaller in the hybrids, PBEsol was also run on a 2×2×2 Monkhorst–Pack mesh. The contact term includes VASP's perturbative term for the core's polarisation at N, which VASP finds with a GGA's potential in every method. It leaves out the frozen core's polarisation at Al. The calculation is scalar-relativistic, with no spin–orbit coupling, and so has no g shift and no orbital term. It has no vibrations either. Nuclear spins, moments and abundances are from EasySpin's table, after Stone (IAEA INDC(NDS)-0658 and 0650).", "lab_check": "For nuclei other than transition-metal guests' own, the method passed its check against 73 measured couplings of 45 centres: HSE06's median error in a coupling's size was 7%, with 65 within 30%. DD-PBE0's was 7%, r²SCAN's 10% and PBEsol's 19%. HSE06's median error in 16 measured quadrupole couplings' sizes was 8%, and 58 of 71 centres had the point group of their source's model. Signs weren't checked, and many of the measured values were read from abstracts or from others' tables. Another 8 measured centres have no finished calculation.", "known_error": "In tests in HSE06 on a few centres, the largest coupling of the atom with the most spin changed by up to 7% in a cell twice as large (5 centres, in SiC, AlN, Si₃N₄ and HfO₂), by up to 3% with a higher cutoff and finer grids (9 centres), and by under 1% when relaxed further (10). In the first two of those tests, weaker couplings changed by up to 11% and 6%. All of those were at the Γ point. For five more centres in smaller cells of InGaZnO₄, In₂O₃ and ZnO, three of them at a mean-value point, the higher cutoff and finer grids changed none by over 4%. In narrower gaps the spin reaches further, and the errors are larger: for Se⁺ in Si, in PBEsol, 512 sites on a mesh changed the nearest Si's coupling by about 20%, and a weaker one by over a factor of two. Each PAW file was tested on a few small radicals or free ions, against all-electron X2C in PySCF in the same functional, with the coupling's operator by our own code. Each isotope below has VASP's error in a for the worst test with s-like spin, and for the worst with pure p or d spin, whose a comes from polarisation alone, where there was such a test. Those errors are percentages of the all-electron HSE06 value, and a positive one lies on the side away from zero. With p or d spin, much of r²SCAN's and PBEsol's difference from HSE06 in a is this error in the core's treatment, so b and the atoms' spins compare the functionals more fairly. The field gradients weren't tested in that way. Quadrupole couplings of B, Zn, Ga, Ge and In may be somewhat off. Searching 61 defects again, with three times the random moves, found a lower state at 7 of their 183 stable charges (4%).", "definitions": "Couplings are for H = S·A·I, with the state's whole spin S, and include the sign of the isotope's magnetic moment. The isotropic part a is the contact term. The axial part b is half of the dipolar principal value of largest size, so an axial tensor has a + 2b along its axis and a − b across it. At g = 2, 28.0 MHz splits a line by 1 mT. Vzz is the electric field gradient's principal value of largest size, and η is |Vxx − Vyy|/|Vzz|. In the methods other than HSE06, b and Vzz are from the principal values whose axes lie nearest to HSE06's. An atom's spin is the net spin, in electrons, of all the space that is nearer to it than to any other atom, so a vacancy's is shared among its neighbours. The parts by angular momentum are those within its PAW sphere, which misses much of a diffuse orbital and can take in some of a neighbour's. Places are in Å from the defect's middle. They and the axes are in the Cartesian frame of the primitive cell below. A small v is a vacancy.", "notes": ["The quadrupole coupling of Al may be somewhat too small, through its PAW file."], "structure_in_HSE06": {"in_words": "One N lies 0.76 Å from a 4-fold site of N, with 1 N at 1.36 Å and 3 Al at 1.84 to 2.23 Å. Of the host's other atoms, these have drawn apart: N–Al from 1.89 to 2.56 Å and N–Al from 1.89 to 2.57 Å.", "atoms_as_element_x_y_z_spin": ["N 0.00 0.42 0.54 0.22", "N 0.00 -0.42 -0.54 0.62", "Al -1.69 1.14 0.59 0.02", "Al 1.69 1.14 0.59 0.02", "Al 0.00 0.09 2.74 0.00", "Al 0.00 -1.96 0.47 0.00", "N 1.64 1.04 2.46 0.02", "N -1.64 1.05 2.46 0.02"]}, "spin_on_all_atoms_by_element": {"HSE06": {"Al": 0.06, "N": 0.94}, "DD-PBE0": {"Al": 0.06, "N": 0.94}, "r²SCAN": {"Al": 0.06, "N": 0.94}, "PBEsol": {"Al": 0.08, "N": 0.92}, "PBEsol on the mesh": {"Al": 0.08, "N": 0.92}}, "isotopes": {"¹⁴N": {"I": "1", "γ/2π_MHz/T": 3.078, "Q_barn": 0.02044, "natural_abundance_percent": 99.632, "tests_on_radicals": {"with s-like spin": {"all_electron_a_in_HSE06_MHz": 127, "VASP's_error_percent": {"HSE06": 2, "r²SCAN": 13, "PBEsol": 5}}, "with pure p spin": {"all_electron_a_in_HSE06_MHz": 26.2, "VASP's_error_percent": {"HSE06": 6, "r²SCAN": 67, "PBEsol": 22}}, "VASP's_error_in_b_in_HSE06_percent": 3}}, "²⁷Al": {"I": "5/2", "γ/2π_MHz/T": 11.103, "Q_barn": 0.1466, "natural_abundance_percent": 100.0, "tests_on_radicals": {"with s-like spin": {"all_electron_a_in_HSE06_MHz": 640, "VASP's_error_percent": {"HSE06": -1, "r²SCAN": -5, "PBEsol": 0}}, "with pure p spin": {"all_electron_a_in_HSE06_MHz": -118, "VASP's_error_percent": {"HSE06": 4, "r²SCAN": 11, "PBEsol": -4}}, "VASP's_error_in_b_in_HSE06_percent": 0}}}, "about_the_shells": "No symmetry was imposed on the runs. The approximate point group has those of the crystal's operations that keep the nearby atoms within 0.07 Å (0.2 Å in a flexible network, if its bonds match), and the main spins and their couplings within 15%, in HSE06 or on a mesh if one was run. Spins and tensors are averaged over it, since the supercell and its k-point often have less symmetry than the defect. Where they split like nuclei by more than that, the group found is too low. A shell is the nuclei of one element that lie about as far from the defect's middle and whose principal values match within about 5% of the largest, by symmetry or by chance. Its values are their mean, and its place, neighbours and axis are those of one of them. Only the defect's own atoms, those with the most spin and the most strongly coupled are given, and none that lies nearly as close to the defect's image in the next cell. The values are for one frozen structure, whose spin can be gathered on fewer atoms than ESR finds. A real centre that hops or tunnels between like distortions shows their average, and one on another of the host's sites may differ.", "approximate_point_group": "Cs", "shells": [{"nucleus": "¹⁴N", "count": 1, "role": "the defect's own and the one with the most spin in HSE06", "place_Å": "0.00 -0.42 -0.54", "neighbours": "1 N at 1.36 Å and 2 Al at 1.83 to 1.84 Å", "spin_on_each_atom": {"HSE06": 0.618, "DD-PBE0": 0.616, "r²SCAN": 0.607, "PBEsol": 0.549, "PBEsol on the mesh": 0.549}, "spin_in_its_sphere_in_HSE06": {"s": 0.015, "p": 0.405}, "isotropic_a_MHz": {"HSE06": 20.0, "DD-PBE0": 19.3, "r²SCAN": 37.3, "PBEsol": 11.3, "PBEsol on the mesh": 11.3}, "core's_part_of_a_in_HSE06_MHz": -31.4, "axial_b_MHz": {"HSE06": 31.9, "DD-PBE0": 31.8, "r²SCAN": 32.1, "PBEsol": 27.8, "PBEsol on the mesh": 27.8}, "principal_values_in_HSE06_MHz": [83.8, -12.2, -11.6], "axis_of_b_in_HSE06": "1.00 0.00 0.00", "quadrupole_coupling_eQVzz/h_MHz": {"HSE06": -5.11, "DD-PBE0": -5.11, "r²SCAN": -5.15, "PBEsol": -4.73, "PBEsol on the mesh": -4.74}, "η_in_HSE06": 0.05}, {"nucleus": "¹⁴N", "count": 1, "role": "the defect's own", "place_Å": "0.00 0.42 0.54", "from_the_nearest_atom_with_the_most_spin_Å": 1.36, "neighbours": "1 N at 1.36 Å and 3 Al at 1.84 to 2.23 Å", "spin_on_each_atom": {"HSE06": 0.216, "DD-PBE0": 0.217, "r²SCAN": 0.215, "PBEsol": 0.223, "PBEsol on the mesh": 0.224}, "spin_in_its_sphere_in_HSE06": {"s": 0.004, "p": 0.157}, "isotropic_a_MHz": {"HSE06": 4.45, "DD-PBE0": 4.1, "r²SCAN": 12.2, "PBEsol": 1.94, "PBEsol on the mesh": 2.04}, "core's_part_of_a_in_HSE06_MHz": -12.6, "axial_b_MHz": {"HSE06": 13.5, "DD-PBE0": 13.5, "r²SCAN": 13.4, "PBEsol": 13.2, "PBEsol on the mesh": 13.2}, "principal_values_in_HSE06_MHz": [31.4, -9.22, -8.82], "axis_of_b_in_HSE06": "1.00 0.00 0.00", "quadrupole_coupling_eQVzz/h_MHz": {"HSE06": -4.22, "DD-PBE0": -4.23, "r²SCAN": -4.2, "PBEsol": -3.98, "PBEsol on the mesh": -3.99}, "η_in_HSE06": 0.85}, {"nucleus": "²⁷Al", "count": 2, "place_Å": "1.69 1.14 0.59", "from_the_nearest_atom_with_the_most_spin_Å": 2.56, "neighbours": "4 N at 1.84 to 1.88 Å", "spin_on_each_atom": {"HSE06": 0.022, "DD-PBE0": 0.022, "r²SCAN": 0.022, "PBEsol": 0.025, "PBEsol on the mesh": 0.025}, "spin_in_its_sphere_in_HSE06": {"s": 0.007, "p": 0.014, "d": 0.008}, "isotropic_a_MHz": {"HSE06": 59.1, "DD-PBE0": 59.8, "r²SCAN": 60.8, "PBEsol": 59.4, "PBEsol on the mesh": 59.1}, "axial_b_MHz": {"HSE06": 7.36, "DD-PBE0": 7.39, "r²SCAN": 7.18, "PBEsol": 7.53, "PBEsol on the mesh": 7.57}, "principal_values_in_HSE06_MHz": [73.8, 52.0, 51.6], "axis_of_b_in_HSE06": "0.88 0.47 0.10", "quadrupole_coupling_eQVzz/h_MHz": {"HSE06": 8.31, "DD-PBE0": 8.32, "r²SCAN": 8.04, "PBEsol": 8.46, "PBEsol on the mesh": 8.34}, "η_in_HSE06": 0.14}, {"nucleus": "²⁷Al", "count": 1, "place_Å": "0.00 -1.96 0.47", "from_the_nearest_atom_with_the_most_spin_Å": 1.83, "neighbours": "4 N at 1.83 to 1.88 Å", "spin_on_each_atom": {"HSE06": -0.003, "DD-PBE0": -0.003, "r²SCAN": -0.004, "PBEsol": -0.001, "PBEsol on the mesh": -0.001}, "spin_in_its_sphere_in_HSE06": {"s": -0.003, "p": -0.005, "d": 0.002}, "isotropic_a_MHz": {"HSE06": -23.9, "DD-PBE0": -23.7, "r²SCAN": -24.4, "PBEsol": -20.2, "PBEsol on the mesh": -20.1}, "axial_b_MHz": {"HSE06": 0.59, "DD-PBE0": 0.6, "r²SCAN": 0.57, "PBEsol": 0.61, "PBEsol on the mesh": 0.61}, "principal_values_in_HSE06_MHz": [-24.5, -24.4, -22.7], "axis_of_b_in_HSE06": "0.00 0.96 -0.27", "quadrupole_coupling_eQVzz/h_MHz": {"HSE06": 8.96, "DD-PBE0": 8.96, "r²SCAN": 8.73, "PBEsol": 8.68, "PBEsol on the mesh": 8.5}, "η_in_HSE06": 0.16}, {"nucleus": "²⁷Al", "count": 1, "place_Å": "0.00 0.02 -2.32", "from_the_nearest_atom_with_the_most_spin_Å": 1.84, "neighbours": "4 N at 1.84 to 1.87 Å", "spin_on_each_atom": {"HSE06": 0.009, "DD-PBE0": 0.009, "r²SCAN": 0.007, "PBEsol": 0.012, "PBEsol on the mesh": 0.012}, "spin_in_its_sphere_in_HSE06": {"s": -0.002, "p": -0.004, "d": 0.005}, "isotropic_a_MHz": {"HSE06": -22.1, "DD-PBE0": -21.8, "r²SCAN": -23.2, "PBEsol": -17.4, "PBEsol on the mesh": -17.3}, "axial_b_MHz": {"HSE06": -0.68, "DD-PBE0": -0.68, "r²SCAN": -0.63, "PBEsol": -0.75, "PBEsol on the mesh": -0.75}, "principal_values_in_HSE06_MHz": [-23.4, -21.5, -21.2], "axis_of_b_in_HSE06": "0.00 0.81 0.58", "quadrupole_coupling_eQVzz/h_MHz": {"HSE06": 5.52, "DD-PBE0": 5.51, "r²SCAN": 5.18, "PBEsol": 5.01, "PBEsol on the mesh": 4.99}, "η_in_HSE06": 0.4}, {"nucleus": "¹⁴N", "count": 2, "place_Å": "1.64 1.04 2.46", "from_the_nearest_atom_with_the_most_spin_Å": 3.72, "neighbours": "4 Al at 1.85 to 1.92 Å", "spin_on_each_atom": {"HSE06": 0.019, "DD-PBE0": 0.019, "r²SCAN": 0.021, "PBEsol": 0.027, "PBEsol on the mesh": 0.027}, "spin_in_its_sphere_in_HSE06": {"s": 0.001, "p": 0.013}, "isotropic_a_MHz": {"HSE06": 3.71, "DD-PBE0": 3.71, "r²SCAN": 4.21, "PBEsol": 3.58, "PBEsol on the mesh": 3.62}, "core's_part_of_a_in_HSE06_MHz": -0.96, "axial_b_MHz": {"HSE06": 1.14, "DD-PBE0": 1.14, "r²SCAN": 1.27, "PBEsol": 1.49, "PBEsol on the mesh": 1.48}, "principal_values_in_HSE06_MHz": [5.99, 2.59, 2.56], "axis_of_b_in_HSE06": "0.48 0.28 0.83", "quadrupole_coupling_eQVzz/h_MHz": {"HSE06": -0.65, "DD-PBE0": -0.65, "r²SCAN": -0.64, "PBEsol": -0.54, "PBEsol on the mesh": -0.55}, "η_in_HSE06": 0.32}, {"nucleus": "²⁷Al", "count": 2, "place_Å": "1.58 -4.46 0.46", "from_the_nearest_atom_with_the_most_spin_Å": 4.44, "neighbours": "4 N at 1.87 to 1.90 Å", "spin_on_each_atom": {"HSE06": 0.002, "DD-PBE0": 0.002, "r²SCAN": 0.002, "PBEsol": 0.003, "PBEsol on the mesh": 0.003}, "spin_in_its_sphere_in_HSE06": {"p": 0.001}, "isotropic_a_MHz": {"HSE06": 4.01, "DD-PBE0": 4.1, "r²SCAN": 4.83, "PBEsol": 5.3, "PBEsol on the mesh": 5.42}, "axial_b_MHz": {"HSE06": 0.63, "DD-PBE0": 0.64, "r²SCAN": 0.71, "PBEsol": 0.76, "PBEsol on the mesh": 0.77}, "principal_values_in_HSE06_MHz": [5.28, 3.41, 3.35], "axis_of_b_in_HSE06": "0.00 0.95 -0.32", "quadrupole_coupling_eQVzz/h_MHz": {"HSE06": 2.38, "DD-PBE0": 2.38, "r²SCAN": 2.34, "PBEsol": 2.34, "PBEsol on the mesh": 2.28}, "η_in_HSE06": 0.44}, {"nucleus": "¹⁴N", "count": 2, "place_Å": "-1.60 -2.69 -0.15", "from_the_nearest_atom_with_the_most_spin_Å": 2.8, "neighbours": "4 Al at 1.86 to 1.91 Å", "spin_on_each_atom": {"HSE06": 0.015, "DD-PBE0": 0.015, "r²SCAN": 0.017, "PBEsol": 0.019, "PBEsol on the mesh": 0.019}, "spin_in_its_sphere_in_HSE06": {"s": 0.001, "p": 0.011}, "isotropic_a_MHz": {"HSE06": 2.92, "DD-PBE0": 2.92, "r²SCAN": 3.36, "PBEsol": 2.84, "PBEsol on the mesh": 3.02}, "core's_part_of_a_in_HSE06_MHz": -0.75, "axial_b_MHz": {"HSE06": 0.95, "DD-PBE0": 0.95, "r²SCAN": 1.07, "PBEsol": 1.09, "PBEsol on the mesh": 1.08}, "principal_values_in_HSE06_MHz": [4.82, 1.98, 1.96], "axis_of_b_in_HSE06": "0.44 0.87 -0.21", "quadrupole_coupling_eQVzz/h_MHz": {"HSE06": -0.51, "DD-PBE0": -0.51, "r²SCAN": -0.49, "PBEsol": -0.46, "PBEsol on the mesh": -0.46}, "η_in_HSE06": 0.16}], "agreement_between_methods": {"about": "Each is against HSE06. The overlap is 1 − Σ|s − s′|/Σ(|s| + |s′|) over all atoms, and is 1 where their spins are the same. The counts and the mean are over the shells above that have a principal value of 5 MHz or more in HSE06, and the mean is of the changes' sizes, in the principal value whose axis lies nearest to that of HSE06's largest. DD-PBE0 has nearly HSE06's share of exact exchange in this host, so their agreement is little test.", "DD-PBE0": {"overlap_of_the_atoms'_spins": 1.0, "shells_with_the_same_sign_of_a": "7 of 7", "same_strongest_shell": true, "mean_change_in_the_largest_principal_value_percent": 1}, "r²SCAN": {"overlap_of_the_atoms'_spins": 0.98, "shells_with_the_same_sign_of_a": "7 of 7", "same_strongest_shell": true, "mean_change_in_the_largest_principal_value_percent": 12}, "PBEsol": {"overlap_of_the_atoms'_spins": 0.93, "shells_with_the_same_sign_of_a": "7 of 7", "same_strongest_shell": false, "mean_change_in_the_largest_principal_value_percent": 15}}, "host_crystal": {"space_group": "P6_3mc", "primitive_cell_Å": ["3.1071 0.0000 0.0000", "-1.5536 2.6908 0.0000", "0.0000 0.0000 4.9789"], "supercell_matrix": [[-4, 0, 0], [1, -2, 2], [2, 5, 0]], "nearest_image_Å": 12.4}, "run_times": ["a rough start in PBEsol or PBEsol+U, an HSE06 relaxation, and the couplings in HSE06 and then in the three other methods, and in PBEsol on a mesh, in VASP (161 atoms): 3,843 s on 16 vCPUs (AMD EPYC)."]}